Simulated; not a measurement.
{"property": "hyperfine couplings of a paramagnetic defect, as ESR and ENDOR would see them", "host": "SiGe, ordered as zinc blende (the real alloy is random)", "formula": "SiGe", "defect": "Mn on a site of Si", "symbol": "Mn_Si", "charge": -1, "spin_S": "2", "method": "Every coupling is calculated by DFT, and not measured, in the plane-wave PAW program VASP 6.6.1 (a patched build), with the tensors as in Szász, Hornos, Marsman and Gali (Phys. Rev. B 88, 075202). Each is under its method's name: the screened hybrid HSE06; DD-PBE0, an unscreened hybrid with a share of 1/ε∞ = 0.081 of exact exchange (with ε∞ from HSE06 in our DFT code); the meta-GGA r²SCAN; or the GGA PBEsol. With less exact exchange a trapped carrier tends to spread further. The cell has 216 sites, on r²SCAN's lattice from our DFT code, with the Γ point alone, a cutoff of 400 eV and the PAW files Ge_GW, Mn_pv and Si_GW. The starting structure and the spin came from an earlier search over sites, shapes and spins, in r²SCAN and HSE06 in our DFT code. HSE06 relaxed it at that spin, aiming at forces under 0.05 eV/Å. Each method was then made self-consistent at that one structure and spin, from HSE06's orbitals. To show the one k-point's error, which is probably smaller in the hybrids, PBEsol was also run on a 2×2×2 Monkhorst–Pack mesh. The contact term includes VASP's perturbative term for the core's polarisation at Mn, which VASP finds with a GGA's potential in every method. It leaves out the frozen core's polarisation at Ge and Si. No quadrupole coupling is given for Ge, as the field gradient there depends too much on the PAW file or on spin–orbit coupling. No zero-field splitting is given, since this method can't give one for spins on heavier atoms or on separate anions. The calculation is scalar-relativistic, with no spin–orbit coupling, and so has no g shift and no orbital term. It has no vibrations either. Nuclear spins, moments and abundances are from EasySpin's table, after Stone (IAEA INDC(NDS)-0658 and 0650).", "lab_check": "For transition-metal guests' own nuclei, the method missed its check against 28 measured couplings: HSE06's median error in a coupling's size was 39%, with 8 within 30%. DD-PBE0's was 39%, r²SCAN's 51% and PBEsol's 48%. Even the 16 d³ and d⁵ ions of V to Fe, which have little orbital moment, were all too small in size in HSE06, by 30 to 57%. The 5 d⁷ and d⁸ ions of Co, Ni and Cu, whose orbital term is left out, were all too large, by 15 to 216%. For nuclei other than transition-metal guests' own, the method passed its check against 73 measured couplings of 45 centres: HSE06's median error in a coupling's size was 7%, with 65 within 30%. DD-PBE0's was 7%, r²SCAN's 10% and PBEsol's 19%. HSE06's median error in 16 measured quadrupole couplings' sizes was 8%, and 58 of 71 centres had the point group of their source's model. Signs weren't checked, and many of the measured values were read from abstracts or from others' tables. Another 8 measured centres have no finished calculation.", "known_error": "In tests in HSE06 on a few centres, the largest coupling of the atom with the most spin changed by up to 7% in a cell twice as large (5 centres, in SiC, AlN, Si₃N₄ and HfO₂), by up to 3% with a higher cutoff and finer grids (9 centres), and by under 1% when relaxed further (10). In the first two of those tests, weaker couplings changed by up to 11% and 6%. All of those were at the Γ point. For five more centres in smaller cells of InGaZnO₄, In₂O₃ and ZnO, three of them at a mean-value point, the higher cutoff and finer grids changed none by over 4%. In narrower gaps the spin reaches further, and the errors are larger: for Se⁺ in Si, in PBEsol, 512 sites on a mesh changed the nearest Si's coupling by about 20%, and a weaker one by over a factor of two. Each PAW file was tested on a few small radicals or free ions, against all-electron X2C in PySCF in the same functional, with the coupling's operator by our own code. Each isotope below has VASP's error in a for the worst test with s-like spin, and for the worst with pure p or d spin, whose a comes from polarisation alone, where there was such a test. Those errors are percentages of the all-electron HSE06 value, and a positive one lies on the side away from zero. With p or d spin, much of r²SCAN's and PBEsol's difference from HSE06 in a is this error in the core's treatment, so b and the atoms' spins compare the functionals more fairly. The field gradients weren't tested in that way. Quadrupole couplings of B, Zn, Ga, Ge and In may be somewhat off. Searching 47 defects again, with three times the random moves, found a state that was over 0.1 eV lower at 5 of their 154 stable charges (3%), all in oxides.", "definitions": "Couplings are for H = S·A·I, with the state's whole spin S, and include the sign of the isotope's magnetic moment. The isotropic part a is the contact term. The axial part b is half of the dipolar principal value of largest size, so an axial tensor has a + 2b along its axis and a − b across it. At g = 2, 28.0 MHz splits a line by 1 mT. Vzz is the electric field gradient's principal value of largest size, and η is |Vxx − Vyy|/|Vzz|. In the methods other than HSE06, b and Vzz are from the principal values whose axes lie nearest to HSE06's. An atom's spin is the net spin, in electrons, of all the space that is nearer to it than to any other atom, so a vacancy's is shared among its neighbours. The parts by angular momentum are those within its PAW sphere, which misses much of a diffuse orbital and can take in some of a neighbour's. Places are in Å from the defect's middle. They and the axes are in the Cartesian frame of the primitive cell below. A small v is a vacancy.", "notes": ["In HSE06 the opposed spins add to -0.46, with up to -0.22 on one atom. If that is a further unpaired electron, and not just polarisation, one determinant isn't a pure spin state, and these couplings lack the projection on to one, which can change them by a third or more.", "Spin lies in the d shell of Mn. Except in high-spin d⁵ and octahedral d³, the missing orbital term can change its couplings by up to a factor of three, or even their sign."], "structure_in_HSE06": {"in_words": "One Mn lies on a 4-fold site of Si, with 4 Ge at 2.46 to 2.52 Å.", "atoms_as_element_x_y_z_spin": ["Mn 0.00 0.00 0.00 4.47", "Ge 1.41 -1.45 1.40 0.00", "Ge -1.51 1.36 1.39 -0.05", "Ge 1.40 1.36 -1.51 -0.05", "Ge -1.47 -1.41 -1.48 -0.22"]}, "spin_on_all_atoms_by_element": {"HSE06": {"Ge": -0.41, "Mn": 4.46, "Si": -0.06}, "DD-PBE0": {"Ge": -0.19, "Mn": 4.16, "Si": 0.03}, "r²SCAN": {"Ge": -0.27, "Mn": 4.24, "Si": 0.02}, "PBEsol": {"Ge": -0.01, "Mn": 3.91, "Si": 0.1}, "PBEsol on the mesh": {"Ge": -0.06, "Mn": 3.93, "Si": 0.13}}, "isotopes": {"⁵⁵Mn": {"I": "5/2", "γ/2π_MHz/T": 10.529, "Q_barn": 0.33, "natural_abundance_percent": 100.0, "tests_on_radicals": {"with pure d spin": {"all_electron_a_in_HSE06_MHz": -291, "VASP's_error_percent": {"HSE06": -9, "r²SCAN": 13, "PBEsol": 0}}}}, "⁷³Ge": {"I": "9/2", "γ/2π_MHz/T": -1.49, "Q_barn": -0.19, "natural_abundance_percent": 7.73, "tests_on_radicals": {"with s-like spin": {"all_electron_a_in_HSE06_MHz": -209, "VASP's_error_percent": {"HSE06": 1, "r²SCAN": -2, "PBEsol": 1}}, "with pure p spin": {"all_electron_a_in_HSE06_MHz": -60.2, "VASP's_error_percent": {"HSE06": -3, "r²SCAN": -14, "PBEsol": 0}}, "VASP's_error_in_b_in_HSE06_percent": 1}}, "²⁹Si": {"I": "1/2", "γ/2π_MHz/T": -8.465, "natural_abundance_percent": 4.6832, "tests_on_radicals": {"with s-like spin": {"all_electron_a_in_HSE06_MHz": -416, "VASP's_error_percent": {"HSE06": 1, "r²SCAN": -5, "PBEsol": 2}}, "with pure p spin": {"all_electron_a_in_HSE06_MHz": -145, "VASP's_error_percent": {"HSE06": 3, "r²SCAN": -15, "PBEsol": 8}}, "VASP's_error_in_b_in_HSE06_percent": -1}}}, "about_the_shells": "No symmetry was imposed on the runs. The approximate point group has those of the crystal's operations that keep the nearby atoms within 0.07 Å (0.2 Å in a flexible network, if its bonds match), and the main spins and their couplings within 15%, in HSE06 or on a mesh if one was run. Spins and tensors are averaged over it, since the supercell and its k-point often have less symmetry than the defect. Where they split like nuclei by more than that, the group found is too low. A shell is the nuclei of one element that lie about as far from the defect's middle and whose principal values match within about 5% of the largest, by symmetry or by chance. Its values are their mean, and its place, neighbours and axis are those of one of them. Only the defect's own atoms, those with the most spin and the most strongly coupled are given, and none that lies nearly as close to the defect's image in the next cell. The values are for one frozen structure, whose spin can be gathered on fewer atoms than ESR finds. A real centre that hops or tunnels between like distortions shows their average, and one on another of the host's sites may differ.", "approximate_point_group": "Cs", "shells": [{"nucleus": "⁵⁵Mn", "count": 1, "role": "the defect's own and the one with the most spin in HSE06", "place_Å": "0.00 0.00 0.00", "neighbours": "4 Ge at 2.46 to 2.52 Å", "spin_on_each_atom": {"HSE06": 4.465, "DD-PBE0": 4.161, "r²SCAN": 4.243, "PBEsol": 3.909, "PBEsol on the mesh": 3.931}, "spin_in_its_sphere_in_HSE06": {"s": 0.041, "p": 0.048, "d": 4.071}, "isotropic_a_MHz": {"HSE06": -50.8, "DD-PBE0": -39.6, "r²SCAN": 8.86, "PBEsol": -33.1, "PBEsol on the mesh": -32.9}, "core's_part_of_a_in_HSE06_MHz": -264, "axial_b_MHz": {"PBEsol": -7.54, "PBEsol on the mesh": -4.9}, "principal_values_in_HSE06_MHz": [-71.1, -42.9, -38.3], "axis_of_b_in_HSE06": "0.49 0.72 0.49", "quadrupole_coupling_eQVzz/h_MHz": {"HSE06": 59.9, "DD-PBE0": 53.3, "r²SCAN": 54.8, "PBEsol": 46.8, "PBEsol on the mesh": 36.0}, "η_in_HSE06": 0.06}, {"nucleus": "⁷³Ge", "count": 1, "place_Å": "-1.47 -1.41 -1.48", "from_the_nearest_atom_with_the_most_spin_Å": 2.52, "neighbours": "3 Si at 2.37 to 2.39 Å and 1 Mn at 2.52 Å", "spin_on_each_atom": {"HSE06": -0.222, "DD-PBE0": -0.138, "r²SCAN": -0.165, "PBEsol": -0.08, "PBEsol on the mesh": -0.076}, "spin_in_its_sphere_in_HSE06": {"s": -0.021, "p": -0.149, "d": 0.008}, "isotropic_a_MHz": {"HSE06": 15.1, "DD-PBE0": 11.3, "r²SCAN": 12.0, "PBEsol": 9.73, "PBEsol on the mesh": 7.85}, "axial_b_MHz": {"HSE06": 3.45, "DD-PBE0": 2.29, "r²SCAN": 2.64, "PBEsol": 1.52, "PBEsol on the mesh": 1.45}, "principal_values_in_HSE06_MHz": [22.0, 11.7, 11.6], "axis_of_b_in_HSE06": "0.55 0.62 0.55"}, {"nucleus": "⁷³Ge", "count": 2, "place_Å": "1.40 1.36 -1.51", "from_the_nearest_atom_with_the_most_spin_Å": 2.47, "neighbours": "3 Si at 2.36 to 2.40 Å and 1 Mn at 2.47 Å", "spin_on_each_atom": {"HSE06": -0.046, "DD-PBE0": -0.017, "r²SCAN": -0.029, "PBEsol": 0.008, "PBEsol on the mesh": -0.006}, "spin_in_its_sphere_in_HSE06": {"s": -0.011, "p": -0.052, "d": 0.007}, "isotropic_a_MHz": {"HSE06": 8.41, "DD-PBE0": 6.69, "r²SCAN": 6.97, "PBEsol": 6.67, "PBEsol on the mesh": 5.45}, "axial_b_MHz": {"HSE06": 0.87, "DD-PBE0": 0.57, "r²SCAN": 0.67, "PBEsol": 0.34, "PBEsol on the mesh": 0.48}, "principal_values_in_HSE06_MHz": [10.2, 7.59, 7.49], "axis_of_b_in_HSE06": "0.60 0.70 -0.39"}, {"nucleus": "²⁹Si", "count": 3, "place_Å": "-2.82 2.77 0.00", "from_the_nearest_atom_with_the_most_spin_Å": 3.95, "neighbours": "4 Ge at 2.37 to 2.41 Å", "spin_on_each_atom": {"HSE06": 0.01, "DD-PBE0": 0.014, "r²SCAN": 0.015, "PBEsol": 0.017, "PBEsol on the mesh": 0.013}, "spin_in_its_sphere_in_HSE06": {"s": 0.003, "p": 0.004}, "isotropic_a_MHz": {"HSE06": -5.88, "DD-PBE0": -6.66, "r²SCAN": -7.22, "PBEsol": -7.1, "PBEsol on the mesh": -7.39}, "axial_b_MHz": {"HSE06": -0.49, "DD-PBE0": -0.57, "r²SCAN": -0.59, "PBEsol": -0.58, "PBEsol on the mesh": -0.41}, "principal_values_in_HSE06_MHz": [-6.85, -5.47, -5.31], "axis_of_b_in_HSE06": "0.64 -0.58 0.51"}, {"nucleus": "²⁹Si", "count": 2, "place_Å": "2.80 0.00 -2.84", "from_the_nearest_atom_with_the_most_spin_Å": 3.99, "neighbours": "4 Ge at 2.36 to 2.41 Å", "spin_on_each_atom": {"HSE06": 0.014, "DD-PBE0": 0.018, "r²SCAN": 0.018, "PBEsol": 0.02, "PBEsol on the mesh": 0.019}, "spin_in_its_sphere_in_HSE06": {"s": 0.002, "p": 0.004}, "isotropic_a_MHz": {"HSE06": -5.54, "DD-PBE0": -6.39, "r²SCAN": -7.0, "PBEsol": -6.83, "PBEsol on the mesh": -7.74}, "axial_b_MHz": {"HSE06": -0.55, "DD-PBE0": -0.61, "r²SCAN": -0.62, "PBEsol": -0.59, "PBEsol on the mesh": -0.55}, "principal_values_in_HSE06_MHz": [-6.64, -5.07, -4.93], "axis_of_b_in_HSE06": "0.65 -0.42 -0.63"}, {"nucleus": "²⁹Si", "count": 2, "place_Å": "2.78 -2.80 0.02", "from_the_nearest_atom_with_the_most_spin_Å": 3.95, "neighbours": "4 Ge at 2.37 to 2.41 Å", "spin_on_each_atom": {"HSE06": 0.011, "DD-PBE0": 0.014, "r²SCAN": 0.014, "PBEsol": 0.016, "PBEsol on the mesh": 0.014}, "spin_in_its_sphere_in_HSE06": {"s": 0.002, "p": 0.002, "d": 0.001}, "isotropic_a_MHz": {"HSE06": -4.98, "DD-PBE0": -5.81, "r²SCAN": -6.17, "PBEsol": -6.44, "PBEsol on the mesh": -7.38}, "axial_b_MHz": {"HSE06": -0.39, "DD-PBE0": -0.4, "r²SCAN": -0.41, "PBEsol": -0.39, "PBEsol on the mesh": -0.34}, "principal_values_in_HSE06_MHz": [-5.76, -4.68, -4.51], "axis_of_b_in_HSE06": "0.72 -0.59 -0.37"}, {"nucleus": "⁷³Ge", "count": 1, "place_Å": "1.41 -1.45 1.40", "from_the_nearest_atom_with_the_most_spin_Å": 2.46, "neighbours": "3 Si at 2.37 to 2.38 Å and 1 Mn at 2.46 Å", "spin_on_each_atom": {"HSE06": 0.003, "DD-PBE0": 0.027, "r²SCAN": 0.018, "PBEsol": 0.044, "PBEsol on the mesh": 0.009}, "spin_in_its_sphere_in_HSE06": {"s": -0.007, "p": -0.025, "d": 0.007}, "isotropic_a_MHz": {"HSE06": 5.05, "DD-PBE0": 3.89, "r²SCAN": 3.97, "PBEsol": 4.79, "PBEsol on the mesh": 4.41}, "axial_b_MHz": {"HSE06": -0.11, "DD-PBE0": 0.01, "r²SCAN": -0.03, "PBEsol": 0.1, "PBEsol on the mesh": -0.16}, "principal_values_in_HSE06_MHz": [5.23, 5.08, 4.83], "axis_of_b_in_HSE06": "0.71 0.00 -0.71"}, {"nucleus": "²⁹Si", "count": 2, "place_Å": "-0.01 -2.77 -2.79", "from_the_nearest_atom_with_the_most_spin_Å": 3.94, "neighbours": "4 Ge at 2.39 to 2.41 Å", "spin_on_each_atom": {"HSE06": -0.012, "DD-PBE0": -0.006, "r²SCAN": -0.005, "PBEsol": -0.001, "PBEsol on the mesh": 0.002}, "spin_in_its_sphere_in_HSE06": {"s": 0.002, "p": -0.003, "d": -0.002}, "isotropic_a_MHz": {"HSE06": -4.1, "DD-PBE0": -4.58, "r²SCAN": -4.56, "PBEsol": -5.03, "PBEsol on the mesh": -5.72}, "axial_b_MHz": {"HSE06": 0.26, "DD-PBE0": 0.19, "r²SCAN": 0.19, "PBEsol": 0.18, "PBEsol on the mesh": 0.07}, "principal_values_in_HSE06_MHz": [-4.61, -4.11, -3.59]}], "agreement_between_methods": {"about": "Each is against HSE06. The overlap is 1 − Σ|s − s′|/Σ(|s| + |s′|) over all atoms, and is 1 where their spins are the same. The counts and the mean are over the shells above that have a principal value of 5 MHz or more in HSE06, and the mean is of the changes' sizes, in the principal value whose axis lies nearest to that of HSE06's largest.", "DD-PBE0": {"overlap_of_the_atoms'_spins": 0.94, "shells_with_the_same_sign_of_a": "7 of 7", "same_strongest_shell": true, "mean_change_in_the_largest_principal_value_percent": 21}, "r²SCAN": {"overlap_of_the_atoms'_spins": 0.95, "shells_with_the_same_sign_of_a": "6 of 7", "same_strongest_shell": true, "mean_change_in_the_largest_principal_value_percent": 32}, "PBEsol": {"overlap_of_the_atoms'_spins": 0.88, "shells_with_the_same_sign_of_a": "7 of 7", "same_strongest_shell": true, "mean_change_in_the_largest_principal_value_percent": 27}}, "host_crystal": {"space_group": "F-43m", "primitive_cell_Å": ["2.7734 -2.7734 0.0000", "-2.7734 0.0000 -2.7734", "2.7734 2.7734 0.0000"], "supercell_matrix": [[3, 6, 3], [3, 0, 3], [3, 0, -3]], "nearest_image_Å": 16.6}, "run_times": ["a rough start in PBEsol or PBEsol+U, an HSE06 relaxation, and the couplings in HSE06 and then in the three other methods, and in PBEsol on a mesh, in VASP (216 atoms): 5,783 s on 32 vCPUs (Intel Xeon)."]}